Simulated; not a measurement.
{"formula": "TaMoSe4", "space_group": "P-6m2", "property": "magnetic ground state among collinear orders", "method": {"name": "r²SCAN+rVV10", "program": "dft", "known_error": "On metals with no moment on V to Ni or in an f shell in our tests, it told rightly whether a magnet has a net moment or is an antiferromagnet in 4 of 7, gave moments to 7 of 18 that have no magnetic order, and made weak magnets' moments several times too large. Its competing phases and elements may have used any of our builds. Put on one zero, their energies agreed within 0.13 meV per atom in nine of ten, but about one magnetic run in fifty ended in another state."}, "notes": ["The moments are spins alone, and a site's is that within a sphere whose radius is about 0.4 of its atom's shortest bond.", "The values with spin–orbit coupling rest on a further run, with no atom moved and the spins started along c. All the others leave it out.", "The magnetic orders were compared without spin–orbit coupling, which is strong on Ta, and can change which is lowest."], "caution": "Some of these results are doubtful; see the notes after them.", "values": {"magnetic_order": "ferromagnetic", "kind_of_order_is_decided_in_this_method": false, "net_moment_μB_per_formula_unit": 0.73, "magnetisation_T": 0.066, "site_moments_μB": {"Ta": 0.35}, "spin_polarisation_at_fermi_level_percent": -31, "with_spin_orbit": {"sizes_of_spin_moments_μB": {"Ta": 0.3}, "net_spin_moment_μB_per_formula_unit": 0.62}, "without_it_on_the_same_k_points": {"sizes_of_spin_moments_μB": {"Ta": 0.37}, "net_spin_moment_μB_per_formula_unit": 0.76}, "list_of_orders": [{"order": "spins opposed in all of the Ta–Ta pairs at 13.04 Å", "energy_meV_per_magnetic_atom": 0.0}, {"order": "spins opposed in half of the Ta–Ta pairs at 13.04 Å", "energy_meV_per_magnetic_atom": 0.0}, {"order": "parallel spins", "energy_meV_per_magnetic_atom": 0}, {"order": "no moments", "energy_meV_per_magnetic_atom": 21}]}, "structure": {"cell": {"a": 3.382, "c": 13.03}, "sites": [["Ta", "1a", 0, 0, 0], ["Mo", "1d", "1/3", "2/3", 0.5], ["Se", "2g", 0, 0, 0.3748], ["Se", "2h", "1/3", "2/3", 0.1296]], "relaxed_in": "r²SCAN+rVV10", "starting_structure": "a calculated one from the Open Quantum Materials Database"}, "ground_state": {"method": "r²SCAN+rVV10", "program": "dft", "energy_above_hull_meV_per_atom": 18}, "notes_on_the_results": {"notes": ["By their coarse meshes of k-points, the list's energies can be several meV off.", "The polarisation is averaged over about 0.1 eV, and is negative since it favours the minority spin.", "The crystal lies 18 meV per atom above another structure of this formula, one from our own calculations in space group Pm.", "The magnetic order is undecided, since the lowest states are too close to rank with confidence. One of them has opposed spins and no net moment, and the values are for another. DFT often gives a metal weak moments that the real one lacks, so this one's may not be real.", "This is the lowest state found from seven collinear starts. The list's distances and energies, per Ta, are from rougher runs with fewer k-points, on the structure relaxed from parallel spins. With the two compared states relaxed and with the full k-points, the best other state lies within 0.1 meV per Ta of it."]}}